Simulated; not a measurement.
{"formula": "Ni3InSnSe2", "space_group": "R-3m", "property": "optical response and colour of a metal", "method": {"name": "r²SCAN", "program": "dft", "known_error": "In our tests on 21 metals, its reflectance near 633 nm missed the measured one by 4 percentage points in the median, but by 19 to 28 in copper, TiN and AuAl₂, and in an earlier test by 38 in VN."}, "notes": ["The spectrum is that of independent particles, without local fields or spin–orbit coupling. The free electrons' damping isn't calculated, but taken as 0.1 eV. The transitions between bands are smeared by 0.1 eV, and their lifetimes, which would smooth peaks and dips, are left out.", "A reflectance is a flat surface's at normal incidence, and the colour is that of its mirror reflection in daylight. They and ε are means over polarisations. The film is free-standing and has that mean ε, and the sunlight is AM1.5G. The sphere is far smaller than the wavelength, and a value for a range is a mean over photon energy.", "The lowest plasmon is taken as the first energy at which ε₁ rises through zero with an ε₂ under 2, or under 5 if that zero is sharp. The strongest peak of energy loss can lie far higher. Over 8 eV ε₁ often grazes zero, so the plasmon can be many eV wide, and another zero could have counted. Its energy hasn't been tested against measurement."], "values": {"unscreened_plasma_energy_of_free_electrons_eV": 3.72, "least_unscreened_plasma_energy_over_polarisations_eV": 2.57, "polarisation_of_plasmon_and_onset": "across c", "lowest_plasmon_eV": 15.57, "interband_onset_eV": null, "reflectance_percent": {"450 nm": 46, "550 nm": 46, "633 nm": 49, "650 nm": 50}, "permittivity_at_633_nm": {"ε1": 2.8, "ε2": 14}, "interband_ε2": {"0.5 eV": 52, "0.75 eV": 36, "1 eV": 15, "1.25 eV": 16, "1.5 eV": 17, "2 eV": 13, "3 eV": 14, "5 eV": 11}, "colour_CIELAB": {"L*": 74, "a*": 2, "b*": 0, "C*": 2}, "sunlight_absorbed_by_an_opaque_piece_percent": 49, "daylight_through_a_10_nm_film_percent": 31, "width_of_hyperbolic_range_eV": 0.0, "absorption_of_a_small_sphere_in_water_um2_per_um3": {"400 to 700 nm": 15, "700 to 1350 nm": 5.8}, "mean_interband_ε2_from_800_to_2500_nm": 25}, "structure": {"cell": {"a": 5.442, "c": 13.991}, "sites": [["Ni", "9d", 0.5, 0, 0.5], ["In", "3a", 0, 0, 0], ["Sn", "3b", 0, 0, 0.5], ["Se", "6c", 0, 0, 0.2849]], "relaxed_in": "r²SCAN", "starting_structure": "a calculated one, made by putting other elements into a structure from the Materials Project or the Crystallography Open Database and relaxing it with the learned potential PET-OMat"}, "ground_state": {"method": "r²SCAN", "program": "dft", "energy_above_hull_meV_per_atom": 64, "magnetic_order": "none"}, "notes_on_the_results": {"notes": ["The free electrons' plasma energy is 3.72 eV (4.2 across c and 2.6 along c). The plasmon is given for light polarised across c, where the crystal conducts best. That polarisation's ε₁ first rises through zero at 1.42 eV, but with an ε₂ of 21 that is too damped to count as a plasmon. The lowest zero that is sharp, or has little loss, is the plasmon at 15.57 eV.", "Up to 8 eV, the mean ε₂ of the transitions between bands has a local peak of 11 at 5.1 eV. For light polarised across c, the ε₂ of the transitions between bands is already over 1 at 0.3 eV, the lowest energy that is looked at, so no onset is given. A clear window, in which it stays under 1 just above the plasmon, is looked for only where the plasmon lies under 5 eV.", "At 633 nm, by axis, ε is −3.0 + 15i across c and 14 + 10i along c. Depending on the polarisation, it reflects 54% across c and 40% along c, a contrast of 14 points.", "The absorption of a small sphere of it in water has no strong, clear peak between 0.5 and 5 eV, but rises to 45 μm² per μm³ by 5 eV. The sphere's plasmon needs ε₁ near −3.5 and a small ε₂.", "From 3.09 eV to 4.08 eV, ε₁ is negative for one polarisation and positive for another, and that is the widest of several such stretches. But to count as hyperbolic it has to be larger in size than ε₂ in both, and no such range is 0.05 eV wide. Within that stretch it comes nearest at 3.49 eV, where ε is −2.9 + 9.9i across c and 3.9 + 14i along c."]}, "run_times": {"this_property": ["r²SCAN single point with independent-particle optics (7 atoms, 8×8×8 k-mesh, 110 bands, k·p interpolation between the k-points): 61 s on 4 vCPUs (AMD EPYC)."]}}